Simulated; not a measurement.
{"material": "amorphous Ti₆₇Hf₂₃Si₁₀ oxide", "family": "amorphous high-κ oxides", "design": {"base": "Ti", "second": "Hf", "second_percent": 23, "third": "Si", "third_percent": 10, "fourth": null, "fourth_percent": 0, "nitrogen": 0}, "nominal_atomic_percent": {"Hf": 7.67, "O": 66.67, "Si": 3.33, "Ti": 22.33}, "method": "One cell of this glass, which learned potentials quenched from the melt and DFT then relaxed. One cell's values scatter about the glass's. Springs kept the hot anions from pairing. So fast a quench leaves more disorder than a real glass has, and the composition may really crystallise or unmix. VASP then calculated the cells in r²SCAN+rVV10 at one k-point, without spin. A cell counts as relaxed if no force is over 0.15 eV/Å. A learned potential proposes how the ions follow a strain or a field, and directions in which it slides are pinned. That can leave one cell's modulus a fifth too high. The moduli are Voigt's averages, an upper bound. Neighbours are counted within 1.32 times the cation's usual distance to its three nearest anions, and their means are over the cations. The mean bond length averages each kind of bond's median. The formation energy is from the elements' crystals and molecules, whose runs had their own cutoff and k-meshes, with no correction. The electrons' responses are plain r²SCAN's. The spectrum is of independent electrons on a finer mesh, with the empty bands raised by HSE06's shift. Tauc's line is fitted where α is 30,000 to 200,000 per cm, and no gap is given where it ends well below the cells' lowest transitions. The index is at 633 nm, from ε∞ in a finite field, with that spectrum's dispersion.", "check_against_measurements": {"summary": "Against measurements on dense films and bulk glasses of oxides and oxynitrides, this method's mean error, and its root-mean-square error in a change, were: density 1% low and 5% (45 cases); Young's modulus 18% low and 21% (29 cases); index 1% high and 3% (34 cases); dielectric constant κ 3% low and 37% (76 cases); Tauc gap 13% low and 23% (31 cases, and 1 with no value). Over amorphous materials of all sorts, they were 1% high and 2% for 50 bond lengths, and 1% high and 13% for 53 coordination numbers. No formation energy or thermal conductivity was compared.", "properties": {"density": {"bar": "met", "least_change_taken_as_resolved": "12%"}, "Young's modulus": {"bar": "missed, with an error in a change of 21% (23% among films), against a bar of 11% and 64% for predicting no change", "least_change_taken_as_resolved": "26%"}, "refractive index": {"bar": "missed, with an error in a change of 4.1% among films, against a bar of 3.5% and 19% for predicting no change", "least_change_taken_as_resolved": "7%"}, "dielectric constant κ": {"bar": "missed, with an error in a change of 37% (45% among films), against a bar of 15% and 90% for predicting no change", "least_change_taken_as_resolved": "57%"}, "Tauc gap": {"bar": "missed, with an error in a change of 23%, against a bar of 9% and 39% for predicting no change", "least_change_taken_as_resolved": "26%"}, "mean bond length": {"bar": "missed, with an error in a change of 2.7% among films, against a bar of 2% and 22% for predicting no change", "least_change_taken_as_resolved": "4%"}, "mean coordination number": {"bar": "missed, with an error in a change of 13% (15% among films), against a bar of 10% and 69% for predicting no change", "least_change_taken_as_resolved": "17%"}}}, "atoms_in_the_cell": {"Hf": 8, "O": 66, "Si": 3, "Ti": 22}, "density_g_per_cm3": 5.396, "youngs_modulus_gpa": 143.466, "mean_coordination": 5.97, "mean_bond_length_angstrom": 1.984, "formation_energy_ev_per_atom": -3.373, "static_dielectric_constant": 26.289, "refractive_index": 2.294, "tauc_gap_ev": 4.0, "bulk_modulus_gpa": 124.696, "shear_modulus_gpa": 54.832, "electronic_dielectric_constant": 4.993, "hse06_gap_between_levels_at_gamma_ev": 4.098, "failures": [], "structure_from_the_learned_potential": {"cubic_cell_side_angstrom": 10.401, "positions_angstrom": {"Hf": [[9.723, 4.737, 5.198], [0.999, 7.452, 3.563], [0.496, 7.407, 6.95], [5.637, 8.967, 4.416], [3.186, 8.922, 6.589], [8.781, 1.776, 2.669], [1.975, 5.535, 0.689], [7.108, 9.743, 0.684]], "O": [[3.979, 0.543, 7.668], [4.696, 0.525, 4.402], [5.553, 3.805, 0.893], [5.392, 3.46, 3.459], [0.353, 1.23, 2.215], [7.023, 7.614, 3.681], [6.87, 1.624, 1.437], [1.972, 2.102, 7.374], [5.498, 5.116, 5.687], [3.136, 4.296, 7.254], [10.114, 0.823, 7.138], [0.208, 6.53, 1.623], [7.714, 4.884, 5.354], [1.421, 9.14, 8.049], [6.248, 9.999, 2.598], [9.457, 5.205, 10.354], [1.647, 9.44, 2.95], [9.774, 1.07, 4.674], [4.179, 7.468, 5.308], [3.915, 1.223, 2.175], [7.261, 10.38, 7.363], [4.048, 8.617, 8.594], [2.577, 6.967, 7.28], [7.583, 9.785, 4.882], [7.198, 1.88, 4.134], [2.992, 4.906, 4.722], [6.512, 6.014, 10.241], [4.008, 8.873, 3.19], [5.21, 6.032, 2.318], [0.616, 3.298, 5.758], [1.558, 4.146, 9.469], [5.69, 8.179, 0.929], [3.648, 6.628, 10.288], [1.192, 6.858, 9.703], [3.287, 4.273, 2.063], [1.588, 8.081, 5.35], [8.249, 7.872, 0.756], [7.412, 2.657, 9.155], [3.115, 9.05, 0.646], [5.378, 6.26, 7.691], [0.617, 9.263, 0.105], [8.058, 2.577, 6.507], [2.275, 0.099, 5.483], [7.395, 7.272, 6.443], [8.744, 10.341, 1.7], [9.051, 3.084, 1.114], [5.874, 0.442, 9.831], [7.528, 4.856, 7.774], [4.574, 2.717, 9.098], [9.754, 3.404, 8.373], [0.954, 3.937, 1.472], [9.357, 8.966, 6.393], [5.325, 2.613, 6.275], [0.343, 5.405, 6.955], [9.81, 6.815, 5.09], [9.737, 8.584, 3.247], [2.53, 6.782, 2.307], [9.291, 3.57, 3.552], [6.546, 8.455, 8.895], [8.055, 5.563, 2.336], [0.665, 5.233, 3.673], [0.412, 1.484, 9.857], [5.22, 9.291, 6.375], [2.167, 2.137, 4.047], [9.386, 7.456, 8.478], [8.748, 9.91, 9.289]], "Si": [[4.912, 4.429, 2.222], [8.181, 3.385, 7.948], [6.733, 5.762, 6.635]], "Ti": [[3.965, 7.847, 1.727], [9.64, 4.742, 2.055], [6.449, 3.35, 5.115], [5.528, 10.022, 8.114], [0.029, 10.371, 8.967], [2.121, 3.921, 3.546], [3.804, 5.885, 6.14], [8.533, 0.682, 6.004], [1.39, 3.915, 7.579], [0.989, 1.418, 5.783], [0.004, 3.209, 10.184], [6.014, 2.387, 10.224], [8.5, 8.181, 4.591], [0.189, 9.934, 1.854], [9.701, 6.95, 10.329], [3.919, 2.406, 7.499], [2.417, 8.308, 9.586], [8.079, 8.604, 7.758], [2.988, 0.401, 3.528], [6.892, 6.66, 1.503], [5.312, 7.014, 9.341], [5.61, 1.311, 2.911]]}}, "structure_relaxed_by_dft": {"cubic_cell_side_angstrom": 10.367, "positions_angstrom": {"Hf": [[9.683, 4.728, 5.189], [1.007, 7.416, 3.55], [0.497, 7.383, 6.934], [5.623, 8.935, 4.404], [3.169, 8.909, 6.568], [8.771, 1.751, 2.68], [1.981, 5.507, 0.672], [7.097, 9.711, 0.666]], "O": [[3.925, 0.53, 7.649], [4.685, 0.529, 4.376], [5.544, 3.792, 0.908], [5.373, 3.448, 3.466], [0.382, 1.22, 2.207], [6.996, 7.594, 3.625], [6.869, 1.611, 1.429], [1.948, 2.079, 7.35], [5.463, 5.068, 5.69], [3.12, 4.274, 7.228], [10.062, 0.826, 7.11], [0.208, 6.505, 1.61], [7.67, 4.887, 5.303], [1.416, 9.115, 8.004], [6.223, 9.958, 2.575], [9.439, 5.171, 10.312], [1.646, 9.387, 2.923], [9.746, 1.057, 4.644], [4.185, 7.453, 5.308], [3.892, 1.228, 2.151], [7.245, 0.008, 7.342], [4.039, 8.595, 8.57], [2.573, 6.948, 7.276], [7.551, 9.745, 4.86], [7.173, 1.856, 4.125], [2.969, 4.905, 4.713], [6.499, 5.994, 10.232], [3.987, 8.849, 3.187], [5.184, 6.016, 2.323], [0.627, 3.297, 5.722], [1.561, 4.127, 9.446], [5.666, 8.153, 0.901], [3.64, 6.605, 10.264], [1.183, 6.823, 9.649], [3.267, 4.252, 2.067], [1.592, 8.042, 5.335], [8.223, 7.846, 0.766], [7.383, 2.658, 9.117], [3.099, 9.028, 0.639], [5.366, 6.244, 7.671], [0.613, 9.21, 0.077], [8.031, 2.597, 6.469], [2.268, 0.087, 5.45], [7.349, 7.275, 6.393], [8.726, 10.297, 1.703], [9.033, 3.057, 1.115], [5.841, 0.448, 9.803], [7.544, 4.874, 7.735], [4.542, 2.708, 9.08], [9.739, 3.375, 8.339], [0.955, 3.923, 1.48], [9.324, 8.945, 6.355], [5.293, 2.573, 6.267], [0.342, 5.387, 6.938], [9.771, 6.795, 5.087], [9.711, 8.55, 3.24], [2.525, 6.752, 2.297], [9.271, 3.548, 3.549], [6.535, 8.441, 8.871], [8.033, 5.54, 2.352], [0.649, 5.223, 3.661], [0.422, 1.467, 9.833], [5.211, 9.289, 6.358], [2.157, 2.123, 4.057], [9.342, 7.448, 8.446], [8.71, 9.898, 9.27]], "Si": [[4.89, 4.413, 2.233], [8.165, 3.388, 7.92], [6.708, 5.754, 6.6]], "Ti": [[3.947, 7.828, 1.716], [9.618, 4.718, 2.056], [6.43, 3.332, 5.119], [5.487, 9.997, 8.09], [0.026, 10.349, 8.916], [2.098, 3.902, 3.545], [3.784, 5.871, 6.141], [8.493, 0.676, 5.981], [1.369, 3.89, 7.553], [0.99, 1.415, 5.74], [0.007, 3.195, 10.164], [5.989, 2.378, 10.195], [8.474, 8.145, 4.561], [0.201, 9.897, 1.83], [9.671, 6.925, 10.295], [3.89, 2.395, 7.478], [2.395, 8.286, 9.544], [8.045, 8.595, 7.72], [2.985, 0.382, 3.489], [6.877, 6.646, 1.542], [5.307, 6.993, 9.334], [5.603, 1.306, 2.891]]}}, "run_times": ["melt and quench on the learned potential PET-MAD-S 1.6 (with VASP's single points, to correct its pressure), 6 runs (99 to 102 atoms): 7,202 to 9,181 s each on 4 vCPUs (AMD EPYC).", "r²SCAN+rVV10 relaxation in VASP, 6 runs (99 to 102 atoms): 314 to 2,814 s each on 16 vCPUs (AMD EPYC, Intel Xeon).", "r²SCAN response to a field in VASP, 4 runs (99 to 102 atoms): 887 to 2,087 s each on 16 vCPUs (AMD EPYC, Intel Xeon).", "r²SCAN+rVV10 force constants in VASP, 4 runs (99 to 102 atoms): 900 to 1,348 s each on 16 vCPUs (AMD EPYC, Intel Xeon).", "r²SCAN+rVV10 elastic constants in VASP, 6 runs (99 to 102 atoms): 947 to 2,650 s each on 16 vCPUs (AMD EPYC, Intel Xeon).", "HSE06 levels in VASP, 4 runs (99 to 102 atoms): 219 to 320 s each on 16 vCPUs (AMD EPYC, Intel Xeon).", "r²SCAN optical spectrum in VASP, 4 runs (99 to 102 atoms): 638 to 819 s each on 16 vCPUs (AMD EPYC, Intel Xeon)."]}